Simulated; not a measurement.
{"formula": "RbLiHgTe2", "space_group": "I-4m2", "property": "effective masses", "method": {"name": "r²SCAN+rVV10 without spin–orbit coupling or phonons, as the bare bands' conductivity masses, averaged over each edge's carriers at 300 K", "program": "The DFT code and BoltzTraP2 26.3.1", "known_error": "In our tests against HSE06 with spin–orbit coupling, r²SCAN's mean masses were 8% off for the electrons of 12 semiconductors and 13% off for the holes of nine, which were mostly too light."}, "notes": ["A carrier's mass is the harmonic mean over directions.", "The distance to the next band is the least at one k-point, among the states within 0.1 eV of the edge.", "Spin–orbit coupling on its heavy atoms can change the masses markedly.", "The remaining notes are on the crystal's structure and ground state.", "Without spin–orbit coupling, a narrow gap in r²SCAN+rVV10 of a compound of Sb, Te, Hg or Tl can be too wide as well as too narrow.", "With spin–orbit coupling a gap in r²SCAN+rVV10 is usually too narrow, so it needn't be nearer the real one than the gap without."], "structure": {"cell": {"a": 4.554, "c": 15.207}, "sites": [["Rb", "2a", 0, 0, 0], ["Li", "2c", 0, 0.5, 0.25], ["Hg", "2d", 0, 0.5, 0.75], ["Te", "4e", 0, 0, 0.364]], "relaxed_in": "r²SCAN+rVV10", "starting_structure": "a calculated one from the Alexandria database"}, "values": {"electron_mass_mₑ": 0.15, "electron_masses_by_direction_mₑ": {"in the ab plane": 0.18, "along c": 0.12}, "electron_density_of_states_mass_mₑ": 0.15, "effective_density_of_conduction_states_at_300_K_per_cm3": 1.4e+18, "conduction_bottom_at": "Γ", "distance_to_the_next_conduction_band_eV": 2.06, "hole_mass_mₑ": 0.56, "hole_masses_by_direction_mₑ": {"in the ab plane": 1.6, "along c": 0.24}, "hole_density_of_states_mass_mₑ": 1.1, "effective_density_of_valence_states_at_300_K_per_cm3": 3e+19, "valence_top_at": "Γ", "distance_to_the_next_valence_band_eV": 0.0}, "ground_state": {"method": "r²SCAN+rVV10", "program": "dft", "energy_above_hull_meV_per_atom": 0, "magnetic_order": "none"}, "run_times": {"this_property": ["r²SCAN+rVV10 single point with band energies, 3 runs (5 atoms, 75 k-points): from 20 s (bands at 193 k-points) to 29 s (bands at 146 k-points) on 4 vCPUs (Intel Xeon), summing to 71 s.", "r²SCAN+rVV10 single point with band energies, 3 runs (5 atoms, 75 k-points): from 9 s (bands at 256 k-points) to 29 s (bands at 320 k-points) on 16 vCPUs (Intel Xeon), summing to 47 s.", "BoltzTraP2, band interpolation and Boltzmann transport (5 atoms, 4 bands, 611 irreducible k-points): 27 s on 4 vCPUs (AMD EPYC).", "Together these used 19 vCPU-minutes."]}}